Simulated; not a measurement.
{"material": "amorphous Y₀.₈Si₀.₂O₁.₆ on monolayer WS₂", "family": "amorphous insulators on monolayer channels", "design": {"channel": "WS2", "host": "Y", "guest": "Si", "share": 0.2, "nitrogen": 0}, "what": "one periodic stack of amorphous Y₀.₈Si₀.₂O₁.₆ and monolayer WS₂, with two interfaces", "formula": "W12Y36H8O76S24Si9", "method": "A stack is periodic, with one perfect trigonal prismatic sheet of 12 formula units between the two faces of a film of the insulator. The film was melted and quenched alone by the learned potential PET-MAD, with every mass set to 25 u, and four hydrogens on each face, which extra anions balance (two H₂O in an oxide). Restraints kept it within 21 Å, the anions apart, and each hydrogen on an anion near its face. That potential, with D3's dispersion, laid the sheet on the film and set the stack's height. Then r²SCAN+rVV10 relaxed its atoms for up to about eight steps at Γ, and r²SCAN at one other k-point lined up the sheet and the film's middle by the potentials at their atoms. The insulator's edges are medians over 6 cells of the glass alone, which PET-MAD quenched and r²SCAN relaxed. They are from PBE0 with 1/ε∞ of exact exchange, in one snapshot of PET-MAD's zero-point and 300 K vibrations. The sheet is cut from the 2H crystal, as r²SCAN+rVV10 relaxes that. Its edges are the free sheet's in HSE06, each moved as spin–orbit coupling moves r²SCAN's. The code is our DFT code, but for the crystal, the spin–orbit shifts and the glass's ε∞, which are VASP's.", "check_against_measurements": {"summary": "This method failed its check, against 20 barriers for holes by photoemission on MoS₂ and WS₂ of one or more layers. A change of insulator was 1.31 eV off (root mean square), where 0.5 was allowed and predicting no change gives 1.28. The values were 1.0 eV off, and the worst, one each of TiO₂ and ZnO, 2.5 eV. Three changes of channel on silica were 0.95 eV off, against 0.57. Six conduction edges by internal photoemission were from 0.4 eV too low to 1.4 eV too high. These figures are from before hydrogen was tethered to the anions in the melt. The channel's gap, which the barrier for electrons subtracts, is unchecked, as are the density, the permittivity and the bonds.", "properties": {}}, "caveats": ["The barriers rest on the dipoles of the film's faces, which the potential and the assumed amount of hydrogen set, and the standard errors leave that out. The potential feels no long-range field, and nothing keeps a film unpolarised. So a stack's barriers are for the film's middle, between faces whose own can differ by 2 eV. An insulator that is grown on a sheet may meet it quite differently, and its screening of the sheet's gap isn't included.", "A stack has a gap if r²SCAN gives it over 0.3 eV at its one k-point. The others are averaged in, and the mean is unsound if they are the majority.", "By our own rule, a cell is partly crystallised if its cations' strongest Bragg peak is over half a perfect crystal's. Glassy ones have 0.15 to 0.4 of it, and some lie between.", "The hybrid's gaps of these glasses can miss those of real films by about 2 eV either way. Silica's is 9.9 eV against a measured 8.9 (Afanas'ev and Stesmans, 2000).", "The quick quench leaves defects in some films, such as molecules of water, or silicon with under four anions."], "against_photoemission": "This very pair wasn't compared. In the check's Y₂O₃ on monolayer WS₂, the barrier for holes is 1.40 eV below one group's measured value. This design may miss by another amount.", "this_stack": {"electron_barrier_ev": 3.456, "hole_barrier_ev": 0.724, "r2scan_gap_at_one_k_point_ev": 1.592}, "mean_of_all_stacks": {"electron_barrier_ev": 3.107, "hole_barrier_ev": 1.074, "percent_with_a_gap": 100.0}, "partly_crystallised": false, "strongest_bragg_peak_of_the_cations": 0.16, "closest_pair_across_without_hydrogen": {"atoms": "S–O", "angstrom": 2.84}, "hydrogens_on_no_anion": 0, "quench_ps": 14.1, "structure_from_learned_potential": {"lattice_angstrom": [[10.97, 0.0, 0.0], [-5.485, 9.5, 0.0], [0.0, 0.0, 24.137]], "sites_fractional": [["W", 0.1592, 0.7087, 0.0573], ["S", 0.8242, 0.3707, 0.9912], ["S", 0.8289, 0.374, 0.121], ["W", 0.3248, 0.04, 0.0585], ["S", 0.9929, 0.7066, 0.992], ["S", 0.9912, 0.7046, 0.1218], ["W", 0.1584, 0.2052, 0.0567], ["S", 0.8261, 0.873, 0.9923], ["S", 0.8229, 0.8702, 0.1211], ["W", 0.3282, 0.5403, 0.0556], ["S", 0.9913, 0.2035, 0.9914], ["S", 0.9932, 0.2077, 0.1211], ["W", 0.4916, 0.8729, 0.0578], ["S", 0.1592, 0.5415, 0.9925], ["S", 0.1598, 0.5396, 0.1189], ["W", 0.4924, 0.3725, 0.0557], ["S", 0.1592, 0.0385, 0.9926], ["S", 0.1566, 0.0394, 0.1225], ["W", 0.6571, 0.7051, 0.0558], ["S", 0.3253, 0.3711, 0.991], ["S", 0.3256, 0.3738, 0.1204], ["W", 0.8257, 0.0394, 0.0574], ["S", 0.4925, 0.7087, 0.9913], ["S", 0.4918, 0.7054, 0.1215], ["W", 0.6602, 0.2064, 0.0574], ["S", 0.3257, 0.8761, 0.9946], ["S", 0.3253, 0.873, 0.1231], ["W", 0.8263, 0.5382, 0.0561], ["S", 0.492, 0.2039, 0.9924], ["S", 0.4935, 0.2079, 0.1222], ["W", 0.992, 0.8719, 0.0574], ["S", 0.6592, 0.5385, 0.9909], ["S", 0.6595, 0.5403, 0.1198], ["W", 0.9912, 0.3709, 0.0554], ["S", 0.6583, 0.0383, 0.9934], ["S", 0.6599, 0.0395, 0.1225], ["O", 0.9795, 0.9616, 0.4057], ["O", 0.4339, 0.0509, 0.2733], ["O", 0.4588, 0.5981, 0.3557], ["Y", 0.642, 0.8333, 0.5172], ["O", 0.8274, 0.6256, 0.4786], ["O", 0.8321, 0.0285, 0.3297], ["Y", 0.4072, 0.3919, 0.5628], ["Si", 0.3139, 0.8931, 0.2942], ["Si", 0.6003, 0.0687, 0.7052], ["O", 0.2068, 0.0062, 0.503], ["O", 0.9036, 0.5654, 0.3521], ["Y", 0.4973, 0.3078, 0.6767], ["O", 0.7916, 0.2366, 0.2519], ["O", 0.2537, 0.9359, 0.7261], ["O", 0.6019, 0.4765, 0.4185], ["Y", 0.8666, 0.3083, 0.6698], ["O", 0.9499, 0.726, 0.7219], ["Y", 0.5928, 0.2844, 0.8104], ["Y", 0.4976, 0.3857, 0.2234], ["Y", 0.7715, 0.6141, 0.6615], ["O", 0.5195, 0.3377, 0.3081], ["O", 0.1598, 0.0162, 0.8115], ["O", 0.5843, 0.8699, 0.2646], ["O", 0.5594, 0.5071, 0.6276], ["Y", 0.2193, 0.5575, 0.7315], ["O", 0.3993, 0.1795, 0.5777], ["O", 0.3767, 0.2101, 0.7578], ["Y", 0.7724, 0.1474, 0.461], ["O", 0.9665, 0.1097, 0.8051], ["O", 0.7897, 0.828, 0.6645], ["Y", 0.2684, 0.6805, 0.5656], ["O", 0.3789, 0.839, 0.8884], ["O", 0.4618, 0.3851, 0.8491], ["O", 0.4462, 0.6633, 0.8416], ["O", 0.7449, 0.3932, 0.637], ["O", 0.05, 0.0708, 0.6947], ["O", 0.7467, 0.4762, 0.2368], ["Y", 0.6274, 0.5529, 0.3344], ["Y", 0.5551, 0.2542, 0.4393], ["O", 0.6426, 0.151, 0.3897], ["O", 0.9502, 0.3519, 0.5766], ["O", 0.9404, 0.0401, 0.2209], ["Y", 0.3141, 0.1637, 0.32], ["O", 0.1674, 0.2553, 0.3563], ["O", 0.5121, 0.1142, 0.6656], ["Y", 0.4056, 0.6727, 0.2819], ["Y", 0.0035, 0.799, 0.5209], ["Si", 0.6582, 0.5394, 0.4796], ["O", 0.2725, 0.259, 0.246], ["O", 0.9904, 0.2203, 0.4333], ["Y", 0.5732, 0.604, 0.7921], ["O", 0.2979, 0.9028, 0.5802], ["Si", 0.0735, 0.3224, 0.3817], ["O", 0.2572, 0.7525, 0.2578], ["O", 0.611, 0.4039, 0.52], ["Y", 0.5468, 0.0403, 0.5808], ["O", 0.1127, 0.7788, 0.4263], ["O", 0.8127, 0.3617, 0.4689], ["Y", 0.9965, 0.7946, 0.3549], ["O", 0.1972, 0.6519, 0.656], ["O", 0.1876, 0.9257, 0.3108], ["O", 0.3404, 0.1204, 0.4074], ["O", 0.0554, 0.2737, 0.6438], ["O", 0.7786, 0.7807, 0.3488], ["O", 0.9777, 0.3309, 0.3329], ["O", 0.9757, 0.4238, 0.7418], ["Y", 0.057, 0.2252, 0.2644], ["O", 0.8287, 0.7098, 0.8263], ["O", 0.1887, 0.3337, 0.7389], ["O", 0.1609, 0.6469, 0.804], ["O", 0.6476, 0.4622, 0.7447], ["O", 0.7161, 0.0657, 0.6614], ["O", 0.2361, 0.4624, 0.5667], ["O", 0.8085, 0.4029, 0.8391], ["Y", 0.9997, 0.5452, 0.4326], ["O", 0.7399, 0.053, 0.5447], ["Y", 0.5368, 0.897, 0.8197], ["O", 0.3903, 0.7442, 0.4803], ["O", 0.4289, 0.0476, 0.8149], ["Y", 0.579, 0.7898, 0.6783], ["Y", 0.9211, 0.0067, 0.6075], ["Y", 0.8429, 0.4669, 0.5522], ["O", 0.7004, 0.0989, 0.8599], ["Y", 0.1572, 0.1516, 0.4538], ["Si", 0.2997, 0.0402, 0.7773], ["Y", 0.2485, 0.6037, 0.8748], ["O", 0.5061, 0.9126, 0.7294], ["O", 0.4408, 0.6053, 0.7241], ["Y", 0.6322, 0.0636, 0.31], ["Si", 0.2615, 0.03, 0.5672], ["O", 0.5661, 0.6095, 0.5002], ["Y", 0.3439, 0.91, 0.4362], ["O", 0.1135, 0.9696, 0.601], ["O", 0.6969, 0.1934, 0.7488], ["O", 0.3893, 0.8667, 0.3496], ["Y", 0.3784, 0.5555, 0.4376], ["O", 0.7213, 0.9231, 0.4306], ["Y", 0.9061, 0.2685, 0.8183], ["Y", 0.9281, 0.4651, 0.2787], ["O", 0.0719, 0.1899, 0.5449], ["Si", 0.1572, 0.2359, 0.6845], ["Y", 0.9393, 0.59, 0.7903], ["Si", 0.8268, 0.9317, 0.382], ["Y", 0.1943, 0.2355, 0.8176], ["Si", 0.0825, 0.3249, 0.5759], ["O", 0.1605, 0.4824, 0.4074], ["O", 0.0675, 0.6188, 0.5192], ["Y", 0.7763, 0.8607, 0.2552], ["O", 0.6864, 0.8316, 0.7723], ["O", 0.556, 0.5953, 0.2496], ["O", 0.2936, 0.2825, 0.6474], ["O", 0.524, 0.0715, 0.4916], ["O", 0.1245, 0.3769, 0.8554], ["Y", 0.1282, 0.8093, 0.6618], ["Y", 0.9177, 0.9152, 0.7618], ["O", 0.9344, 0.6739, 0.5999], ["O", 0.9178, 0.7566, 0.2597], ["O", 0.3279, 0.3533, 0.4749], ["O", 0.5034, 0.8138, 0.5927], ["O", 0.1229, 0.4551, 0.2426], ["O", 0.8477, 0.8623, 0.5401], ["H", 0.7944, 0.5767, 0.2287], ["H", 0.7505, 0.2285, 0.2159], ["H", 0.9996, 0.8117, 0.237], ["H", 0.1502, 0.495, 0.2059], ["H", 0.8353, 0.7341, 0.8649], ["H", 0.3487, 0.9072, 0.8833], ["H", 0.4707, 0.4143, 0.8872], ["H", 0.6943, 0.0969, 0.8997]]}, "structure_after_r2scan": {"lattice_angstrom": [[10.97, 0.0, 0.0], [-5.485, 9.5, 0.0], [0.0, 0.0, 24.137]], "sites_fractional": [["W", 0.1456, 0.7378, 0.0547], ["S", 0.8103, 0.3998, 0.9891], ["S", 0.8146, 0.402, 0.1196], ["W", 0.3094, 0.0678, 0.0564], ["S", 0.9781, 0.7361, 0.9897], ["S", 0.9779, 0.7339, 0.12], ["W", 0.1438, 0.234, 0.0555], ["S", 0.8113, 0.9019, 0.9903], ["S", 0.8092, 0.8989, 0.1206], ["W", 0.3131, 0.5692, 0.0542], ["S", 0.9766, 0.2314, 0.9897], ["S", 0.9779, 0.2354, 0.1206], ["W", 0.476, 0.9009, 0.056], ["S", 0.1445, 0.5695, 0.9898], ["S", 0.1448, 0.5687, 0.1178], ["W", 0.4782, 0.4018, 0.0546], ["S", 0.1442, 0.0679, 0.9905], ["S", 0.1422, 0.0677, 0.1216], ["W", 0.6436, 0.7344, 0.0546], ["S", 0.3109, 0.4002, 0.9896], ["S", 0.3116, 0.4032, 0.1198], ["W", 0.8114, 0.0674, 0.0562], ["S", 0.479, 0.7375, 0.9899], ["S", 0.4771, 0.7338, 0.1206], ["W", 0.6462, 0.2357, 0.0556], ["S", 0.312, 0.9052, 0.9909], ["S", 0.3096, 0.901, 0.1215], ["W", 0.8122, 0.5671, 0.0544], ["S", 0.4774, 0.2333, 0.9908], ["S", 0.4788, 0.2353, 0.1204], ["W", 0.9774, 0.9015, 0.0557], ["S", 0.6448, 0.5679, 0.9893], ["S", 0.6465, 0.569, 0.119], ["W", 0.9772, 0.3993, 0.0538], ["S", 0.6436, 0.0673, 0.9917], ["S", 0.6442, 0.0677, 0.121], ["O", 0.9873, 0.9589, 0.4059], ["O", 0.4441, 0.0554, 0.2738], ["O", 0.4698, 0.6001, 0.3608], ["Y", 0.6423, 0.8257, 0.516], ["O", 0.8316, 0.6204, 0.4781], ["O", 0.8451, 0.0329, 0.3299], ["Y", 0.4132, 0.3852, 0.5648], ["Si", 0.3235, 0.895, 0.2912], ["Si", 0.6111, 0.0525, 0.7062], ["O", 0.2132, 0.9972, 0.503], ["O", 0.8941, 0.5632, 0.3518], ["Y", 0.5014, 0.2938, 0.6767], ["O", 0.7805, 0.2327, 0.2526], ["O", 0.2631, 0.9194, 0.7261], ["O", 0.6055, 0.4652, 0.42], ["Y", 0.8678, 0.2947, 0.6693], ["O", 0.956, 0.71, 0.7227], ["Y", 0.5999, 0.2712, 0.8087], ["Y", 0.4995, 0.3995, 0.2246], ["Y", 0.7764, 0.6005, 0.6629], ["O", 0.521, 0.3425, 0.306], ["O", 0.1696, 0.9997, 0.8124], ["O", 0.5984, 0.8779, 0.2661], ["O", 0.5613, 0.5034, 0.6316], ["Y", 0.2178, 0.5394, 0.7289], ["O", 0.4045, 0.17, 0.5792], ["O", 0.3818, 0.1932, 0.7568], ["Y", 0.7745, 0.1429, 0.4634], ["O", 0.973, 0.092, 0.8039], ["O", 0.7949, 0.8144, 0.6674], ["Y", 0.2709, 0.6715, 0.5648], ["O", 0.3729, 0.8201, 0.8886], ["O", 0.465, 0.3661, 0.8488], ["O", 0.4648, 0.6515, 0.8503], ["O", 0.7473, 0.3821, 0.6369], ["O", 0.0532, 0.0582, 0.6936], ["O", 0.746, 0.4797, 0.2321], ["Y", 0.6373, 0.5538, 0.3382], ["Y", 0.5478, 0.2429, 0.4445], ["O", 0.6394, 0.1455, 0.3932], ["O", 0.9544, 0.3419, 0.5759], ["O", 0.9483, 0.049, 0.2187], ["Y", 0.3186, 0.1627, 0.3191], ["O", 0.1684, 0.2556, 0.3548], ["O", 0.5262, 0.1047, 0.6674], ["Y", 0.4227, 0.686, 0.2884], ["Y", 0.005, 0.7926, 0.5222], ["Si", 0.6624, 0.5325, 0.4806], ["O", 0.2754, 0.2654, 0.2451], ["O", 0.9921, 0.2133, 0.4341], ["Y", 0.5785, 0.5882, 0.7945], ["O", 0.3024, 0.8936, 0.5816], ["Si", 0.0722, 0.3171, 0.3825], ["O", 0.2772, 0.7583, 0.2531], ["O", 0.6171, 0.4005, 0.5229], ["Y", 0.5501, 0.0277, 0.5828], ["O", 0.1193, 0.7717, 0.4231], ["O", 0.8139, 0.3558, 0.4697], ["Y", 0.0046, 0.7948, 0.3542], ["O", 0.1974, 0.6383, 0.6543], ["O", 0.1937, 0.9225, 0.307], ["O", 0.3401, 0.1125, 0.4058], ["O", 0.0626, 0.269, 0.6445], ["O", 0.7863, 0.7832, 0.3483], ["O", 0.9736, 0.3292, 0.3352], ["O", 0.9773, 0.4089, 0.7414], ["Y", 0.0628, 0.234, 0.2638], ["O", 0.8333, 0.6917, 0.8262], ["O", 0.1909, 0.3181, 0.7395], ["O", 0.1691, 0.6259, 0.8041], ["O", 0.6522, 0.4461, 0.7453], ["O", 0.7269, 0.0506, 0.662], ["O", 0.2405, 0.453, 0.5653], ["O", 0.8142, 0.3842, 0.8399], ["Y", 0.9968, 0.5389, 0.4316], ["O", 0.744, 0.0439, 0.5462], ["Y", 0.5425, 0.8783, 0.8205], ["O", 0.3945, 0.7369, 0.4801], ["O", 0.4389, 0.0343, 0.8148], ["Y", 0.5792, 0.7663, 0.6785], ["Y", 0.9158, 0.9951, 0.6087], ["Y", 0.8494, 0.46, 0.5527], ["O", 0.7139, 0.0732, 0.8606], ["Y", 0.16, 0.1434, 0.4554], ["Si", 0.3078, 0.0239, 0.7772], ["Y", 0.2571, 0.5839, 0.8745], ["O", 0.5149, 0.8965, 0.7298], ["O", 0.4391, 0.5922, 0.7299], ["Y", 0.6387, 0.0644, 0.3137], ["Si", 0.2658, 0.0204, 0.5676], ["O", 0.5687, 0.6018, 0.5008], ["Y", 0.3485, 0.901, 0.4356], ["O", 0.1164, 0.9598, 0.6007], ["O", 0.7072, 0.1765, 0.7502], ["O", 0.3956, 0.8629, 0.347], ["Y", 0.3773, 0.5433, 0.4401], ["O", 0.7281, 0.9234, 0.43], ["Y", 0.913, 0.2502, 0.8172], ["Y", 0.9126, 0.4555, 0.2799], ["O", 0.0745, 0.1788, 0.5456], ["Si", 0.1602, 0.2234, 0.6844], ["Y", 0.9466, 0.5735, 0.7909], ["Si", 0.836, 0.9334, 0.3822], ["Y", 0.2004, 0.2168, 0.8166], ["Si", 0.0869, 0.3152, 0.5761], ["O", 0.1614, 0.4763, 0.4087], ["O", 0.0709, 0.6139, 0.5178], ["Y", 0.7871, 0.8676, 0.2565], ["O", 0.6892, 0.8128, 0.7733], ["O", 0.5667, 0.6075, 0.253], ["O", 0.2983, 0.2725, 0.648], ["O", 0.525, 0.0601, 0.4939], ["O", 0.1311, 0.3576, 0.8569], ["Y", 0.1316, 0.7988, 0.6614], ["Y", 0.9185, 0.8972, 0.7603], ["O", 0.9376, 0.6652, 0.6001], ["O", 0.9231, 0.7573, 0.2587], ["O", 0.336, 0.3407, 0.476], ["O", 0.5073, 0.8018, 0.5932], ["O", 0.1021, 0.4541, 0.2398], ["O", 0.8464, 0.8517, 0.5411], ["H", 0.7978, 0.5821, 0.2279], ["H", 0.731, 0.2194, 0.2182], ["H", 0.0078, 0.8107, 0.2372], ["H", 0.1532, 0.5291, 0.2136], ["H", 0.8433, 0.7214, 0.8643], ["H", 0.3425, 0.8862, 0.8788], ["H", 0.4735, 0.3984, 0.8865], ["H", 0.6946, 0.0877, 0.8982]]}, "definitions": "The barrier for holes is the channel's valence edge less the insulator's, and that for electrons is the insulator's conduction edge less the channel's. By our own rule, the glass's valence edge passes over one filled level for every 20 anions, which in oxides usually puts it 0.2 to 0.7 eV under the highest, and with nitrogen can put it further. Its conduction edge passes over up to as many empty levels that are spread over fewer than ten atoms.", "run_times": ["r²SCAN and HSE06 on the channel in our DFT code, 2 runs (3 to 12 atoms): 22 to 28 s each on 16 vCPUs (AMD EPYC, Intel Xeon).", "melt, quench and vibrations of the glass with PET-MAD, 6 runs (104 atoms): 2,905 to 3,006 s each on 4 vCPUs (AMD EPYC).", "r²SCAN relaxation of the glass in our DFT code, 6 runs (104 atoms): 149 to 583 s each on 16 vCPUs (AMD EPYC, Intel Xeon).", "levels of the glass in our DFT code, once with HSE06 and twice with dielectric-dependent PBE0, 6 runs (104 atoms): 224 to 432 s each on 16 vCPUs (AMD EPYC, Intel Xeon).", "melt and quench of the film with PET-MAD, 16 runs (129 atoms): 1,151 to 1,477 s each on 4 vCPUs (AMD EPYC, Intel Xeon).", "relaxation of the sheet on the film with PET-MAD and D3, 16 runs (165 atoms): 363 to 841 s each on 4 vCPUs (AMD EPYC).", "r²SCAN+rVV10 relaxation of the stack in our DFT code, 16 runs (165 atoms): 59 to 158 s each on 16 vCPUs (AMD EPYC, Intel Xeon)."]}